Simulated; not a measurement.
{"property": "adsorption energy", "adsorbate": "InMe3", "adsorbate_name": "trimethylindium", "adsorbate_formula": "C3H9In", "surface": "α-cristobalite SiO₂(101) with 4.9 single silanols per nm²", "series": ["Adsorption of compounds of In on α-cristobalite SiO₂(101) with 4.9 single silanols per nm², changing the ligands", "Adsorption of the compounds MMe3 on α-cristobalite SiO₂(101) with 4.9 single silanols per nm², changing the central atom M", "Adsorption of InMe3 on hydroxylated crystalline oxides, changing the oxide", "Adsorption of InMe3 on hydroxylated SiO₂, changing its form and face", "Adsorption of InMe3 on the metals, nitrides and oxides that meet in selective deposition, changing the surface", "Adsorption of InMe3 on α-cristobalite SiO₂(101), changing how the surface is ended"], "definition": "The energy of the slab with one adsorbate, less those of the relaxed clean slab and the free adsorbate, so that a negative one means binding. It has no zero-point, thermal or spin–orbit term.", "method": "Plane-wave PAW DFT, with a dipole correction and Gaussian smearing of 0.01 eV, extrapolated to none. r²SCAN+rVV10 relaxed the slabs at a cutoff of 570 eV with the Γ point. rev-vdW-DF2, RPBE-D3, HSE06-D3 and ωB97M-V are self-consistent single points on those structures, at 510 eV (570 for ωB97M-V). D3 is the dftd3 library's, with zero damping for RPBE and Becke–Johnson damping for HSE06. The free adsorbate is in a box, at Γ, relaxed from a conformer that the learned potential OrbMol chose. The DFT code's cutoffs are the middle of a smooth edge, and its single points have its search for lower electronic states. The slab's runs have no spin, and that with the adsorbate was tested for a magnetic state.", "slab": "The slab was cut from the bulk crystal, with two sheets of tetrahedra. Its lowest layers are held at the bulk's places, and their cut bonds are capped with H. Its top was annealed with the learned potential PET-MAD-S 1.6, and r²SCAN+rVV10 then chose among several forms. Its cell has 64 O, 32 Si and 16 H, and one adsorbate on one side, which is 0.61 per nm².", "search": "The learned potential PET-MAD with D3 and another learned potential proposed poses from 240 starts and 48 further moves. DFT took a few steps in 10 trials, and went on to relax 4. The search was for the whole molecule, and didn't look for its reactions, whose products may lie much lower. Starts were put in contact, so a barrier may lie between the gas and a structure here.", "known_errors": "Against 14 measured energies of small molecules on hydroxylated silica, r²SCAN+rVV10 failed our check. It missed them by 0.51 eV on average (95% of their mean), mostly binding too strongly, and changes between like cases by 0.30 eV (326%). The other methods' errors in the energies were 83% in rev-vdW-DF2, 78% in RPBE-D3, 101% in HSE06-D3 and 93% in ωB97M-V. All but one of those cases set a powder against the best site of a small patch of glass, which has deep hollows and strained Si. They leave out additions across a Si–O bond, by a rule made after the first results. On quartz, the one crystal, r²SCAN+rVV10's error was 5%. None of those adsorbates had In. In 76 adsorptions of molecules on silicon and, less often, its oxide and nitride, mostly weak ones, the mean differences from our values corrected to CCSD(T) were 8% (0.05 eV) for r²SCAN+rVV10, 10% for rev-vdW-DF2, 12% for ωB97M-V, 15% for RPBE-D3 and 17% for HSE06-D3. In 70 random cases, two searches that were at least as thorough as this one differed by over 0.05 eV in five (by up to 1.2 eV, or about 50%), and in a sixth only one of them found a minimum with the molecule whole. So a lower structure is missed in a few per cent or more. In 25 cases, 1.3 to 2 times the area moved the energy by 0.02 eV on average (1%), and 0.19 at most. In 27 cases on nine crystalline faces, a slab half as thick again moved it by 0.01 eV on average (1%) and 0.08 at most, but on rutile TiO₂(110) the thickness moved it by up to 0.3 eV (12%).", "adsorption_energy_eV": {"r²SCAN+rVV10": -0.87, "rev-vdW-DF2": -0.69, "RPBE-D3": -0.62, "HSE06-D3": -0.9, "ωB97M-V": -0.85}, "agreement": "The 5 functionals agree on the sign. They span 0.28 eV, or 32% of r²SCAN+rVV10's value.", "log10_of_the_desorption_rate_per_s": {"about": "Only an estimate, which takes the binding energy for the barrier. Its prefactor of 1e16 per second is assumed, and could be off by two or three powers of ten. Each 0.1 eV of error in the energy is about another, and r²SCAN+rVV10 mostly binds too strongly, so the true rate is probably higher, and may lie outside the range. A reaction may come first.", "150 °C": {"r²SCAN+rVV10": 6, "range_over_the_functionals": [5, 9]}, "300 °C": {"r²SCAN+rVV10": 8, "range_over_the_functionals": [8, 11]}}, "in_r²SCAN+rVV10": {"geometry": {"about": "A bond here is a distance within 0.4 Å of the sum of two covalent radii, or 0.3 Å with H.", "binding": "Its In is bonded to 1 O of the surface.", "bonds_to_the_surface": {"adsorbate In (which had bonds to 3 C) to surface O (which had bonds to 1 H and 1 Si)": {"ang": [2.46], "bond_index_ICOBI": [0.21]}}, "height_of_its_lowest_C_over_the_outermost_O_ang": 1.19, "its_most_changed_bonds_free_and_adsorbed_ang": {"In–C": [[2.169, 2.189], [2.169, 2.179], [2.169, 2.172]]}, "angles_free_and_adsorbed_deg": {"at its bonded In": [[119.3, 120.0, 120.7], [115.9, 119.7, 122.8]]}, "largest_move_in_the_slab_but_for_H_ang": {"O": 0.26}, "shortest_distance_to_its_periodic_images_ang": 7.63}, "parts_of_the_energy_eV": {"straining_the_slab": 0.15, "straining_the_adsorbate": 0.06, "joining_the_two_in_those_shapes": -1.08}, "rVV10's_term_within_the_whole_eV": -0.3, "bader_charges_e": {"net_on_the_adsorbate's_atoms": 0.01, "at_its_closest_bonds_before_and_after": {"adsorbate In (which had bonds to 3 C)": [1.23, 1.3], "surface O (which had bonds to 1 H and 1 Si)": [-1.46, -1.46]}}, "dipole_of_the_free_adsorbate_debye": 0.01, "shift_of_the_vacuum_level_on_adsorption_eV": -0.07, "structure": {"about": "In Å, from the slab's nearest atom, with z along the outward normal.", "cell_ang": [[12.857, 0.0, 0.0], [-2.052, 12.692, 0.0], [0.0, 0.0, 29.0]], "adsorbate": ["In 2.24 -3.41 1.40", "C 1.35 -5.32 0.86", "H 0.47 -5.48 1.50", "H 2.03 -6.16 0.99", "H 1.01 -5.29 -0.18", "C 0.95 -1.65 1.16", "H 0.68 -1.22 2.13", "H 0.05 -1.94 0.63", "H 1.54 -0.93 0.59", "C 4.08 -3.25 2.55", "H 3.88 -3.34 3.62", "H 4.77 -4.05 2.27", "H 4.56 -2.29 2.38"], "nearest_atoms_of_the_slab": ["H 0.00 0.00 0.00", "O 3.57 -2.89 -0.61", "H -1.61 -6.05 0.12", "O 3.22 0.83 -0.28", "O -0.32 0.54 -0.74", "O -0.74 -3.87 -1.69", "H 4.49 -2.76 -0.33", "O 1.78 -3.74 -2.37", "O 0.43 -7.22 -2.13", "O 0.45 -1.55 -2.26", "H 4.00 0.64 0.24", "O 3.02 -7.11 -1.69", "O 1.40 -8.86 -0.38", "Si 1.74 -8.10 -1.78", "O -2.31 -5.54 -0.30", "Si -0.44 -0.19 -2.18", "Si 0.32 -3.11 -2.64", "Si -2.00 -4.89 -1.76", "H 7.17 -3.28 -0.14", "O 6.73 -2.45 -0.37", "Si 3.34 -3.41 -2.15", "H 1.76 -9.75 -0.26", "Si 3.43 1.48 -1.75", "O 4.17 -4.77 -2.35"]}}, "orbital_levels_from_the_vacuum_eV": {"about": "A thin slab's edges differ from a thick crystal's, and may be those of either face. An empty level within 1.2 eV of the vacuum is left out.", "r²SCAN+rVV10": {"clean_slab_over_the_whole_zone": {"highest_filled": -8.31, "lowest_empty": -1.59}, "free_adsorbate": {"highest_filled": -6.04, "lowest_empty": -1.29}, "with_the_adsorbate_on_the_mesh": {"highest_filled": -5.9, "lowest_empty": -1.53, "shares_of_those_on_the_adsorbate": [0.96, 0.1]}}, "HSE06": {"clean_slab_over_the_whole_zone": {"highest_filled": -9.17, "lowest_empty": -1.4}, "free_adsorbate": {"highest_filled": -6.61, "lowest_empty": -1.21}, "with_the_adsorbate_on_the_mesh": {"highest_filled": -6.42, "lowest_empty": -1.36, "shares_of_those_on_the_adsorbate": [0.96, 0.17]}}}, "runs_below": "They are those on the slab with its adsorbate, and any that ran out of memory. The references' had like inputs, and are left out with their warnings. The first steps were stopped after six on purpose, which the DFT code can call a failure.", "run_times": ["relaxations with a learned potential, and not DFT (125 atoms): 66 s on one shared H100.", "search for poses with the learned potential PET-MAD-S 1.6.0 and D3 (125 atoms): 1,507 s on 16 vCPUs (AMD EPYC).", "r²SCAN+rVV10 first steps from several poses in the DFT code, 3 runs (125 atoms): 225 to 448 s each on 8 vCPUs (AMD EPYC).", "r²SCAN+rVV10 relaxation, 4 runs (125 atoms): 46 to 343 s each on 8 vCPUs (AMD EPYC).", "r²SCAN+rVV10 single point (125 atoms): 225 s on 8 vCPUs (AMD EPYC).", "rev-vdW-DF2 and RPBE single points (125 atoms): 48 s on 8 vCPUs (AMD EPYC).", "HSE06 single point (125 atoms): 20 s on one H200.", "ωB97M-V single point (125 atoms): 23 s on one H200."]}